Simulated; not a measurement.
{"formula": "SrLaZn4", "space_group": "P6/mmm", "property": "orbital make-up of the electronic states", "method": {"name": "r²SCAN, with Löwdin's projections of the states", "program": "our DFT code", "known_error": "In our tests on 61 crystals, our DFT code and VASP agreed within 0.05 eV on a centre and 1 point on a share nine times in ten, but another choice of orbitals often changes a share by 10 to 60% of itself, and typically moves a centre by 0.1 eV, or by 0.3 for an early metal's d and 0.7 for a metal's p."}, "notes": ["Our DFT code projects the states on free atoms' orbitals, made orthogonal by Löwdin's method, and our own script averages over energy, so counts and shares are approximate.", "A shell's centre is the mean energy of the middle 80% of its filled states, over all its element's atoms, and its marks are the means around their 10% and 90% points. Its count includes its share of the bonds, so a formally empty shell has one too.", "In our tests against measurement (in arXiv:1505.05245 and arXiv:2007.11150), r²SCAN put the d states of Zn and Cd 1.6 to 3.2 eV too high.", "Energies are from the Fermi level, and states are counted down to −12 eV, or −17 for La 5d and Zn 3d. A shell may have gaps between its marks, so its centre is a mean and needn't be a level. Weight in a distant band can pull a mark far out, and the centre too.", "Densities of states are of both spins, and are converged to about 5%, except beside narrow peaks and in dips. Those at the Fermi level are averaged over about 0.1 eV, so beside a steep edge they take in its tail.", "The empty d shell of Sr is projected on for the shares, and not for the counts.", "The d shells of Sr and La are wide enough to take in part of the neighbours' states, so their weight in the filled states and at the Fermi level can be too high.", "The f shell of La is empty in the free atom, so its count is mixed in from other states, and its weight in the filled states and at the Fermi level depends much on the projection."], "caution": "Some of these results are doubtful; see the notes after them.", "structure": {"cell": {"a": 4.633, "c": 7.726}, "sites": [["Sr", "1a", 0, 0, 0], ["La", "1b", 0, 0, 0.5], ["Zn", "4h", "1/3", "2/3", 0.2831]], "relaxed_in": "r²SCAN", "starting_structure": "a guess, made by putting other elements into another crystal's structure, and relaxing or resizing it with learned potentials"}, "values": {"filled_shells": {"La 5d": {"electrons_per_atom": 3.3, "centre_eV": -1.73, "lower_mark_eV": -5.2, "upper_mark_eV": -0.1}, "La 4f": {"electrons_per_atom": 0.2, "centre_eV": -1.04, "lower_mark_eV": -4.8, "upper_mark_eV": -0.1}, "Zn 3d": {"electrons_per_atom": 10.0, "centre_eV": -7.16, "lower_mark_eV": -7.5, "upper_mark_eV": -6.9}}, "states_at_the_fermi_level_per_eV_per_atom": 0.96, "mean_states_per_eV_per_atom_in_ranges_from_the_fermi_level": {"−1.5 to 0 eV": 0.57, "−0.3 to 0 eV": 0.98, "0 to 0.3 eV": 0.66, "0 to 1.5 eV": 0.51}, "shares_at_the_fermi_level_percent": {"La 5d": 31, "Sr 4d": 15, "La 4f": 4, "Zn 3d": 1, "the rest": 50}, "states_at_the_fermi_level_per_eV_per_atom_of_its_element": {"Sr 4d": 0.86, "La 5d": 1.8, "La 4f": 0.2, "Zn 3d": 0.009}}, "ground_state": {"method": "r²SCAN", "program": "our DFT code", "energy_above_hull_meV_per_atom": 0, "magnetic_order": "none"}, "notes_on_the_results": {"notes": ["Within 1.5 eV of the Fermi level the density of states, per eV and atom and averaged over about 0.1 eV, is highest (1.09) at −0.10 eV. It stays above half of that from −0.38 to +0.23 eV. Within 1.5 eV of the Fermi level it is lowest (0.22) at the lower end of that range.", "The rest of the states lies in shells that aren't named, such as most elements' outer s, or in no orbital, as between the atoms. At the Fermi level it is so large that the named shells are a poor description. Most metals' empty p shells aren't projected on, so their neighbours' counts and shares take in part of that weight.", "The remaining notes are on the crystal's structure and ground state.", "Learned potentials relaxed some other structures of this formula and put them higher, and DFT didn't calculate them, so one may still be lower."]}, "run_times": {"this_property": ["Our DFT code, r²SCAN single point with density of states, 2 runs (6 atoms, 405 k-points, 2,304-point k-mesh for the density of states): 24 to 26 s each on 4 vCPUs (AMD EPYC).", "Of these, the runs added for the analysis of the shells (methods run: r²SCAN) used 96 vCPU-seconds.", "Of these, the runs added for the analysis of the Fermi level (methods run: r²SCAN) used 1.7 vCPU-minutes.", "A calculation may also rest on runs that weren't added for it."]}}